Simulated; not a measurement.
{"formula": "HfFeIr4Zn2", "space_group": "P4/mmm", "property": "relaxed structure and formation energy", "method": {"name": "r²SCAN", "program": "our DFT code", "known_error": "On magnetic metals in our tests, it missed measured formation enthalpies by 0.08 eV per atom and volumes by 2% on average. Its competing phases and elements may have used any of our builds. Put on one zero, their energies agreed within 0.13 meV per atom in nine of ten, but about one magnetic run in fifty ended in another state."}, "notes": ["A learned potential took the relaxation's first steps, and DFT finished it. No distortion of lower symmetry was looked for, except any that an order of spins or orbitals brings, so the crystal may be unstable against one.", "The values with spin–orbit coupling rest on a further run, with no atom moved and the spins started along c. All the others leave it out. In our tests on six compounds, our DFT code and VASP differed by 0.01 eV per atom on average in the coupling's effect on the formation energy.", "The hull is built from a list of measured and predicted phases of these elements, in the same method. Most of those were relaxed by a learned potential and then loosely by DFT, which in a few left the potential's cell as it was.", "In our tests the cohesive energies of 22 transition metals missed by 0.4 eV per atom on average, and a compound carries its elements' errors in proportion.", "The states at the Fermi level are averaged over about 0.1 eV.", "A label such as Zn1 counts that element's sites, in the structure's order.", "Our list of phases has no other structure of this formula, so none was compared.", "r²SCAN puts the magnetic metals Cr, Fe and Co too low in energy beside many of their compounds, so one that has been made can seem unstable, most of all where that element is among its competing phases. In our tests, the formation energies of CoSb, Co₂P, Zr₂Co, HfCo₂, FeGe, FeSi and Cr₃Si lay about 0.1 to 0.2 eV per atom above measured ones, but those of Pt's alloys with Cr or Fe (CrPt₃, FePt, FePt₃ and Fe₃Pt) lay about as far below.", "r²SCAN can give a metal moments that are too large, or that the real one lacks, and can choose the wrong order."], "values": {"formation_energy_eV_per_atom": -0.528, "energy_above_hull_meV_per_atom": 22, "cohesive_energy_eV_per_atom": 5.84, "band_gap_eV": 0.0, "states_at_fermi_level_per_eV_per_atom": 0.19, "unenhanced_sommerfeld_coefficient_mJ_per_K2_per_mol_of_atoms": 0.44, "density_g_per_cm3": 16.33, "volume_Å3_per_atom": 14.42, "magnetic_order": "ferromagnetic", "kind_of_order_is_decided_in_this_method": true, "net_moment_μB_per_formula_unit": 4.24, "formation_energy_with_spin_orbit_eV_per_atom": -0.512, "band_gap_with_spin_orbit_eV": 0.0, "states_at_fermi_level_with_spin_orbit_per_eV_per_atom": 0.2, "dimensions_of_bonding": 3, "is_polar": false, "nearest_neighbours_Å": {"Fe–Ir": 2.61, "Ir–Zn": 2.61, "Hf–Ir": 2.71}, "neighbours": {"Hf": "8 Ir at 2.71 Å and 6 Zn (4 at 3.06 and 2 at 3.09 Å)", "Fe": "8 Ir at 2.61 Å and 6 Zn (4 at 3.06 and 2 at 3.09 Å)", "Ir": "2 Fe at 2.61 Å, 4 Zn (2 at 2.61 and 2 at 2.71 Å), 2 Hf at 2.71 Å and 5 Ir (1 at 2.92 and 4 at 3.06 Å)", "Zn1": "8 Ir at 2.61 Å, 4 Fe at 3.06 Å and 2 Hf at 3.09 Å", "Zn2": "8 Ir at 2.71 Å, 4 Hf at 3.06 Å and 2 Fe at 3.09 Å"}, "lowest_mixture_of_other_formulas": [{"formula": "HfIr3", "space_group": "Pm-3m", "share_of_atoms": 0.423, "formation_energy_eV_per_atom": -0.848, "structure_is_from": "the Materials Project"}, {"formula": "Ir4Zn9", "space_group": "I4/mmm", "share_of_atoms": 0.333, "formation_energy_eV_per_atom": -0.305, "structure_is_from": "our own calculations"}, {"formula": "Fe3Ir", "space_group": "P4/mmm", "share_of_atoms": 0.167, "formation_energy_eV_per_atom": -0.164, "structure_is_by_analogy": true}, {"formula": "HfIr2Zn", "space_group": "Fm-3m", "share_of_atoms": 0.077, "formation_energy_eV_per_atom": -0.802, "structure_is_from": "the Materials Project"}], "energy_above_that_mixture_meV_per_atom": 22}, "structure": {"cell": {"a": 4.323, "c": 6.172}, "sites": [["Hf", "1a", 0, 0, 0], ["Fe", "1d", 0.5, 0.5, 0.5], ["Ir", "4i", 0, 0.5, 0.2637], ["Zn", "1b", 0, 0, 0.5], ["Zn", "1c", 0.5, 0.5, 0]], "relaxed_in": "r²SCAN", "before_relaxation": {"source": "a calculated one from the Open Quantum Materials Database", "space_group": "P4/mmm", "cell": {"a": 4.358, "c": 6.195}, "sites": [["Hf", "1a", 0, 0, 0], ["Fe", "1d", 0.5, 0.5, 0.5], ["Ir", "4i", 0, 0.5, 0.2636], ["Zn", "1b", 0, 0, 0.5], ["Zn", "1c", 0.5, 0.5, 0]]}}, "notes_on_the_results": {"notes": ["The formation energy is relative to hcp Hf, ferromagnetic bcc Fe, fcc Ir and hcp Zn.", "Its electrons could fill whole bands, but these overlap the next by at least 1.50 eV."]}, "run_times": {"relaxation_and_ground_state": ["The learned potential PET-OMat, first guess at the structure, which DFT may not use (8 atoms): 9 s on 4 vCPUs (AMD EPYC).", "Our DFT code, r²SCAN single point, 10 runs: from 7 s (8 atoms, 72 k-points, spin-polarised) to 34 s (16 atoms, 196 k-points, spin-polarised, light settings) on 4 vCPUs (AMD EPYC), summing to 3.6 min.", "Our DFT code, r²SCAN single point, 4 runs (spin-polarised): from 15 s (16 atoms, 384 k-points) to 22 s (32 atoms, 98 k-points, light settings) on 16 vCPUs (AMD EPYC), summing to 74 s.", "Our DFT code, r²SCAN relaxation (8 atoms, 360 k-points, spin-polarised, 5 steps): 6 s on 16 vCPUs (AMD EPYC).", "Our DFT code, r²SCAN single point with band energies (8 atoms, 768 k-points, bands at 186 k-points, spin-polarised): 21 s on 16 vCPUs (AMD EPYC).", "Our DFT code, r²SCAN single point with density of states (8 atoms, 245 k-points, 1,960-point k-mesh for the density of states, spin-polarised): 10 s on 16 vCPUs (AMD EPYC).", "Our DFT code, r²SCAN+SOC single point with density of states (8 atoms, 245 k-points, 1,960-point k-mesh for the density of states): 38 s on 16 vCPUs (AMD EPYC).", "Together these used 55 vCPU-minutes."]}}